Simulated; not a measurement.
{"formula": "Rb3NdAc2S6", "space_group": "C2/m", "property": "orbital make-up of the electronic states", "method": {"name": "r²SCAN+rVV10, with Löwdin's projections of the states", "program": "our DFT code", "known_error": "In our tests on 61 crystals, our DFT code and VASP agreed within 0.05 eV on a centre and 1 point on a share nine times in ten, but another choice of orbitals often changes a share by 10 to 60% of itself, and typically moves a centre by 0.1 eV, or by 0.3 for an early metal's d and 0.7 for a metal's p."}, "notes": ["Our DFT code projects the states on free atoms' orbitals, made orthogonal by Löwdin's method, and our own script averages over energy, so counts and shares are approximate.", "A shell's centre is the mean energy of the middle 80% of its filled states, over all its element's atoms, and its marks are the means around their 10% and 90% points. Its count includes its share of the bonds, so a formally empty shell has one too.", "Energies are from the valence-band top, and states are counted down to −12 eV, or −17 for Rb 4p, Nd 5d, Ac 6d and S 3p. A shell may have gaps between its marks, so its centre is a mean and needn't be a level. Weight in a distant band can pull a mark far out, and the centre too.", "The shares of the highest filled and the lowest empty state are means over any states that are degenerate with them. Those within 0.3 eV can differ, since a flatter band nearby can outweigh that state.", "The rest of the states lies in shells that aren't named, such as most elements' outer s, or in no orbital, as between the atoms. Most metals' empty p shells aren't projected on, so their neighbours' counts and shares take in part of that weight.", "The d shells of Nd and Ac are wide enough to take in part of the neighbours' states, so their weight in the filled states can be too high.", "The f shell of Ac is empty in the free atom, so its count is mixed in from other states, and its weight in the filled states depends much on the projection.", "These states are calculated without spin–orbit coupling, which would split Rb 4p.", "The remaining notes are on the crystal's structure and ground state.", "Nd is calculated as trivalent, with its 4f electrons held in the core, so their moment and levels are left out. Its PAW file is pslibrary's, regenerated with an added f projector that was set by agreement with VASP.", "The gap in r²SCAN+rVV10 is usually too narrow, but the 4f levels that are left out, above all Pr's and Tb's, can really lie inside a wide gap, and make the real one narrower still."], "values": {"filled_shells": {"Rb 4p": {"electrons_per_atom": 6.0, "centre_eV": -9.72, "lower_mark_eV": -10.3, "upper_mark_eV": -9.5}, "Nd 5d": {"electrons_per_atom": 1.7, "centre_eV": null, "lower_mark_eV": null, "upper_mark_eV": -0.7}, "Ac 6d": {"electrons_per_atom": 1.8, "centre_eV": null, "lower_mark_eV": null, "upper_mark_eV": -0.7}, "Ac 5f": {"electrons_per_atom": 0.5, "centre_eV": -1.89, "lower_mark_eV": -10.2, "upper_mark_eV": -0.2}, "S 3p": {"electrons_per_atom": 4.9, "centre_eV": -0.9, "lower_mark_eV": -1.8, "upper_mark_eV": -0.2}}, "shares_within_0.3_eV_of_the_valence_band_top_percent": {"S 3p": 90, "Ac 5f": 4, "Ac 6d": 2, "the rest": 4}, "shares_within_0.3_eV_of_the_conduction_band_bottom_percent": {"Ac 6d": 44, "Nd 5d": 28, "S 3p": 8, "Ac 5f": 1, "the rest": 19}, "shares_of_the_highest_filled_state_percent": {"S 3p": 91, "Ac 5f": 7, "the rest": 2}, "shares_of_the_lowest_empty_state_percent": {"Ac 6d": 46, "Nd 5d": 27, "S 3p": 7, "the rest": 20}}, "structure": {"cell": {"a": 7.544, "b": 13.066, "c": 8.032, "beta": 108.26}, "sites": [["Rb", "2a", 0, 0, 0], ["Rb", "4g", 0, 0.3329, 0], ["Nd", "2d", 0, 0.5, 0.5], ["Ac", "4h", 0, 0.1666, 0.5], ["S", "4i", 0.2463, 0, 0.7043], ["S", "8j", 0.2291, 0.339, 0.7045]], "relaxed_in": "r²SCAN+rVV10", "starting_structure": "a calculated one from the Alexandria database"}, "ground_state": {"method": "r²SCAN+rVV10", "program": "our DFT code", "energy_above_hull_meV_per_atom": 5, "magnetic_order_without_4f_moments": "none"}, "notes_on_the_results": {"notes": ["Part of Nd 5d lies far down, among the s bands, which pull its lower mark down to −10.1 eV, and can pull its centre too, which comes out at −2.10 eV, so neither is given as a value.", "Part of Ac 6d lies far down, among the s bands, which pull its lower mark down to −10.8 eV, and can pull its centre too, which comes out at −2.82 eV, so neither is given as a value.", "The highest energy at which Rb 4p holds most of the states is −9.25 eV, and the next band begins 6.95 eV above that."]}, "run_times": {"this_property": ["Our DFT code, r²SCAN+rVV10 single point with density of states (12 atoms, 4×4×4 k-mesh, 648-point k-mesh for the density of states): 59 s on 16 vCPUs (Intel Xeon)."]}}